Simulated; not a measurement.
{"formula": "NiInHfSe3", "space_group": "Cmcm", "property": "band gap", "method": {"name": "HSE06, without phonons or spin–orbit coupling", "program": "dft", "known_error": "In our tests on 44 magnetic insulators of 3d metals, HSE06 missed the measured gap, mostly an edge of absorption, by 0.7 eV on average, and was usually too wide."}, "notes": ["Whether the gap is direct is judged in the zone of the magnetic cell, which is twice as large as the crystal's primitive cell and folds its bands.", "HSE06 can open a false gap in a magnetic chalcogenide, pnictide or intermetallic compound of V, Cr, Fe, Co or Ni that is really a metal, or make a real gap far too wide: in one of our tests three times the measured one.", "HSE06 with spin–orbit coupling isn't set up here for magnets.", "Spin–orbit coupling, which is left out, may change this gap.", "The remaining notes are on the crystal's structure and ground state.", "Without a U, r²SCAN can turn an insulating sulfide or selenide with moments into a metal, as r²SCAN did GaV₄S₈ in our tests, though most such metals had no gap in HSE06 either.", "r²SCAN can give a metal moments that are too large, or that the real one lacks, and can choose the wrong order."], "structure": {"cell": {"a": 3.689, "b": 14.736, "c": 9.996}, "sites": [["Ni", "4c", 0, 0.4654, 0.25], ["In", "4c", 0, 0.7553, 0.25], ["Hf", "4a", 0, 0, 0], ["Se", "4c", 0, 0.0676, 0.25], ["Se", "8f", 0, 0.3723, 0.0541]], "relaxed_in": "r²SCAN", "starting_structure": "a calculated one from the Alexandria database"}, "values": {"band_gap_eV": 0.85, "gap_type": "indirect", "least_direct_gap_eV": 0.89, "band_gap_with_spin_orbit_eV": null, "sizes_of_the_largest_moments_within_atomic_spheres_μB": {"Ni": 0.9}}, "ground_state": {"method": "r²SCAN", "program": "dft", "energy_above_hull_meV_per_atom": 117, "band_gap_eV": 0.0, "band_gap_with_spin_orbit_eV": 0.0, "magnetic_order": "antiferromagnetic"}, "notes_on_the_results": {"notes": ["The structure was relaxed as a metal's, since r²SCAN leaves it no gap."]}, "run_times": {"this_property": ["HSE06 single point with band energies, 3 runs (24 atoms, 24 k-points, spin-polarised): from 83 s to 3.8 min (both of those: bands at 11 k-points) on 32 vCPUs, summing to 7.2 min.", "PBEsol+U single point, 2 runs (24 atoms, 6 k-points, spin-polarised): 25 to 28 s each on 4 vCPUs (Intel Xeon).", "PBEsol+U search for the lowest filling of the orbitals (24 atoms, 6 k-points, spin-polarised, light settings): 6.3 min on 4 vCPUs (Intel Xeon).", "Together these used 4.3 vCPU-hours."]}}